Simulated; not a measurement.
{"material": "amorphous Sb₁₄Se₆₄Te₁₃S₉", "nominal_atomic_percent": {"S": 9.0, "Sb": 14.0, "Se": 64.0, "Te": 13.0}, "how_its_cells_were_made": "A learned potential (a NEP) cooled 6 melts of about 100 atoms (starting temperature 1200 K) at 0.7 K/ps, under 0.3 GPa, and another, PET-MAD, annealed them. VASP, in r²SCAN+rVV10 without spin, then relaxed each glass's atoms and volume at 0 K. The melts were cooled under a load, which was chosen to bring six trial glasses near their measured densities. So fast a quench leaves more disorder than a real glass has, and the composition may really crystallise or unmix.", "cell": "Number 4 of 6. One cell's values scatter about the glass's.", "atoms_in_the_cell": {"S": 9, "Sb": 14, "Se": 64, "Te": 13}, "structure": {"method": "A learned potential's quench, last relaxed in r²SCAN+rVV10 by our DFT code.", "cubic_cell_side_angstrom": 14.709, "positions_angstrom": {"S": [[11.91, 9.03, 11.76], [4.49, 2.85, 8.46], [12.49, 1.03, 5.54], [8.31, 2.64, 9.09], [9.97, 13.93, 11.09], [9.8, 5.73, 8.3], [2.7, 8.77, 0.47], [9.25, 6.95, 13.52], [5.84, 10.46, 13.38]], "Sb": [[9.8, 1.05, 7.95], [5.72, 14.5, 4.32], [4.47, 5.41, 2.62], [0.95, 7.18, 10.51], [7.45, 12.06, 14.36], [4.14, 5.8, 6.23], [0.01, 14.55, 5.75], [0.68, 3.11, 8.45], [10.27, 3.85, 10.06], [8.92, 1.05, 14.13], [0.13, 11.51, 10.07], [12.54, 0.98, 3.11], [14.23, 10.37, 6.18], [5.85, 3.32, 14.47]], "Se": [[5.54, 2.31, 4.76], [13.27, 10.18, 13.1], [10.68, 1.2, 11.85], [5.53, 4.75, 8.16], [3.22, 13.92, 3.83], [4.33, 8.29, 6.98], [6.15, 5.7, 4.59], [9.94, 13.21, 5.66], [10.35, 10.41, 10.99], [1.96, 2.92, 6.16], [4.02, 2.86, 2.99], [14.43, 9.36, 8.6], [6.72, 7.2, 10.9], [13.75, 4.41, 0.59], [0.61, 0.47, 8.66], [11.81, 8.37, 1.61], [11.0, 11.2, 8.88], [11.86, 2.66, 8.37], [8.65, 1.99, 5.82], [6.62, 12.09, 8.03], [9.54, 10.58, 14.16], [7.37, 8.36, 3.76], [0.21, 2.23, 2.92], [3.85, 12.25, 11.06], [1.09, 5.43, 1.04], [9.1, 0.22, 4.27], [0.72, 10.02, 12.17], [2.67, 3.84, 0.28], [10.88, 2.95, 2.44], [2.13, 10.63, 5.71], [0.58, 9.19, 3.24], [8.79, 10.2, 2.98], [10.77, 12.76, 2.31], [5.18, 4.42, 12.09], [0.44, 6.86, 6.39], [5.97, 0.03, 1.68], [0.43, 3.87, 4.59], [2.88, 3.28, 9.93], [13.58, 12.64, 7.15], [11.22, 2.07, 0.26], [7.27, 11.85, 2.29], [4.67, 8.87, 1.58], [9.31, 7.32, 4.62], [6.08, 8.53, 14.45], [14.63, 13.23, 3.28], [10.39, 5.13, 13.87], [3.61, 14.65, 11.05], [2.64, 11.46, 9.24], [8.98, 6.73, 11.28], [4.52, 0.23, 13.13], [14.34, 13.94, 12.37], [1.51, 10.34, 1.36], [7.78, 13.81, 11.03], [6.76, 9.31, 9.85], [3.42, 7.76, 11.06], [6.97, 14.25, 8.81], [1.69, 5.96, 8.22], [13.92, 7.51, 2.4], [6.51, 5.49, 1.0], [7.99, 3.21, 13.03], [2.65, 14.6, 14.7], [13.1, 4.71, 11.12], [7.61, 1.74, 1.76], [1.12, 5.1, 12.13]], "Te": [[8.11, 11.43, 5.92], [12.84, 11.45, 3.08], [12.95, 5.65, 6.51], [6.81, 8.63, 7.39], [10.41, 6.46, 2.5], [10.97, 12.67, 14.5], [11.7, 7.2, 8.52], [2.88, 12.98, 6.2], [10.3, 9.47, 7.12], [0.78, 1.16, 13.7], [3.43, 5.96, 13.04], [12.89, 5.92, 13.3], [13.35, 0.62, 10.43]]}}, "density": {"method": "The volume that VASP's r²SCAN+rVV10 gave after the learned potential's quench.", "known_error": "It was about 4% under the measured density in 32 chalcogenide glasses and films.", "g_per_cm3": 4.54}, "thermal_conductivity": {"method": "Calculated by the harmonic theory of Allen and Feldman, in r²SCAN+rVV10 without spin, by our plane-wave PAW DFT code. That relaxed the cell's atoms again at its volume, to 0.003 eV/Å, and found its force constants by perturbation theory, at 300 eV and Γ. They were interpolated to 4×4×4 wavevectors, with the long-ranged forces of the Born charges. A mode's diffusivity sums its couplings to the others by the heat flux, and we gave that sum's delta function a Gaussian's standard deviation of 0.33 meV, which is four spacings of the lower half of the modes. The modes have Bose–Einstein statistics, and the structure is frozen at every temperature. Anharmonicity, the long free paths of sound waves, any electrons' heat and a film's interfaces are left out.", "known_error": "It usually reads low, and it failed its check on changes. For about 35 chalcogenide glasses and films at room temperature, it gave a median of about 0.75 of the measured value, and 0.6 to 1.15 for eight in ten. Most bulk selenides read about 0.7, as did Ge₂Sb₂Te₅, the best-measured film, while one laboratory's films and two Te-rich glasses mostly read high. It followed the changes among bulk Ge–Ga–Se glasses, but among like tellurides it did worse than assuming none. Other temperatures are unchecked, and many such glasses soften or crystallise below 600 K.", "at_300_k_w_per_m_k": 0.141, "along_x_y_and_z_at_300_k_w_per_m_k": [0.141, 0.141, 0.143], "by_temperature_w_per_m_k": {"100 K": 0.132, "150 K": 0.137, "200 K": 0.14, "250 K": 0.141, "300 K": 0.141, "400 K": 0.142, "500 K": 0.142, "600 K": 0.142}}, "run_times": ["r²SCAN+rVV10 relaxation, perturbation theory with a field and Allen–Feldman sums in our DFT code (100 atoms): 1,257 s on 16 vCPUs (AMD EPYC)."]}